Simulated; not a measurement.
{"material": "amorphous Al₀.₅Si₀.₅O₁.₂₇N₀.₃₂ on InAlAs₂", "family": "amorphous insulators on silicon, germanium and other cubic channels", "design": {"channel": "InAlAs2", "host": "Al", "guest": "Si", "share": 0.5, "nitrogen": 0.2}, "what": "one cell of amorphous Al₀.₅Si₀.₅O₁.₂₇N₀.₃₂", "formula": "Al24N16O60Si24", "method": "Quenched from the melt with the learned potential PET-MAD, which also gave the vibrations, and relaxed with its cell in r²SCAN (our DFT code). The gap with vibrations is from one snapshot, so its difference from the gap at rest is noisy. A gap is at Γ. It passes over one filled level for every 20 anions, and up to as many empty ones that are spread over fewer than ten atoms. The optical permittivity is from r²SCAN in VASP.", "check_against_measurements": {"summary": "This method failed its check, against internal photoemission from one group on 12 channels and photoemission from seven groups on silicon. Between channels, a change in the insulator's conduction edge over the channel's valence edge was 0.68 eV off (root mean square), where 0.5 was allowed and predicting no change gives 0.70. A change of insulator was 0.69 eV off for electrons, against 0.64, and 0.87 for holes, against 0.92. Without silica, both were about twice as far off as predicting no change. Against internal photoemission, the conduction edges of insulators other than silica lay 0.5 eV too low on silicon, on average, and 0.5 eV too high on germanium. Barriers for holes were 0.7 eV too high on average, and Al₂O₃'s and HfO₂'s on silicon 0.9 to 2.3 eV too high. Nine of the alloy channels weren't compared, SiGe among them. The channel's gap, which the barrier for electrons subtracts, is unchecked, as are the density, the permittivity and the bonds.", "properties": {}}, "caveats": ["By our own rule, a cell is partly crystallised if its cations' strongest Bragg peak is over half a perfect crystal's. Glassy ones have 0.15 to 0.4 of it, and some lie between.", "The hybrid's gaps of these glasses can miss those of real films by about 2 eV either way. Silica's is 9.9 eV against a measured 8.9 (Afanas'ev and Stesmans, 2000)."], "quench_ps": 13.8, "partly_crystallised": false, "density_g_cm3": 2.543, "optical_permittivity_zz": 2.608, "gap_ev": {"r2scan": 4.186, "hse06": 5.177, "dielectric_dependent_pbe0": 7.169, "dielectric_dependent_pbe0_with_vibrations": 7.409}, "cations": {"Al": {"anions_around": 4.083, "median_bond_angstrom": 1.816}, "Si": {"anions_around": 4.042, "median_bond_angstrom": 1.656}}, "largest_force_left_ev_angstrom": 0.02, "structure_from_learned_potential": {"lattice_angstrom": [[11.82, 0.0, 0.0], [0.0, 11.82, 0.0], [0.0, 0.0, 11.82]], "sites_fractional": [["Al", 0.3377, 0.4841, 0.7553], ["Al", 0.739, 0.7769, 0.3542], ["O", 0.4654, 0.9762, 0.757], ["Al", 0.4581, 0.2625, 0.4094], ["N", 0.37, 0.4066, 0.3985], ["O", 0.7515, 0.545, 0.8955], ["O", 0.5165, 0.0203, 0.5419], ["Si", 0.7781, 0.1161, 0.669], ["Si", 0.5366, 0.054, 0.6757], ["O", 0.9436, 0.0396, 0.374], ["Si", 0.4564, 0.4577, 0.5111], ["O", 0.3702, 0.1562, 0.1243], ["Al", 0.9966, 0.5188, 0.6133], ["N", 0.0363, 0.3726, 0.6492], ["N", 0.3545, 0.1547, 0.453], ["N", 0.1589, 0.3032, 0.4554], ["Al", 0.6538, 0.3459, 0.6239], ["Si", 0.1575, 0.7027, 0.7508], ["N", 0.3594, 0.7037, 0.0212], ["Si", 0.7071, 0.2793, 0.2797], ["O", 0.1795, 0.0165, 0.0763], ["O", 0.9487, 0.5853, 0.9981], ["O", 0.1364, 0.0907, 0.5251], ["O", 0.6715, 0.0415, 0.7069], ["Si", 0.3895, 0.0129, 0.4877], ["Si", 0.2704, 0.8477, 0.3341], ["O", 0.1642, 0.5121, 0.3513], ["O", 0.2253, 0.7586, 0.4259], ["Al", 0.1179, 0.7476, 0.5284], ["O", 0.2734, 0.639, 0.7958], ["O", 0.0745, 0.9886, 0.7596], ["Al", 0.4025, 0.8319, 0.0947], ["Al", 0.5134, 0.1497, 0.1682], ["O", 0.1765, 0.2295, 0.0393], ["O", 0.0278, 0.8085, 0.0966], ["Al", 0.8915, 0.8932, 0.5853], ["O", 0.5747, 0.1969, 0.0432], ["O", 0.9579, 0.5384, 0.2497], ["Si", 0.1433, 0.3236, 0.7266], ["Si", 0.0292, 0.539, 0.3629], ["O", 0.5048, 0.8172, 0.1948], ["O", 0.3521, 0.5895, 0.2188], ["O", 0.5258, 0.3351, 0.5289], ["Al", 0.9956, 0.8726, 0.818], ["O", 0.9448, 0.2239, 0.4991], ["Al", 0.433, 0.5247, 0.3132], ["O", 0.7566, 0.5667, 0.1179], ["Si", 0.025, 0.3338, 0.5107], ["O", 0.1936, 0.805, 0.6662], ["O", 0.3224, 0.1286, 0.8781], ["N", 0.0418, 0.8883, 0.5394], ["N", 0.7218, 0.417, 0.3149], ["O", 0.153, 0.9361, 0.3105], ["Si", 0.0863, 0.1358, 0.0723], ["O", 0.2058, 0.4306, 0.7778], ["Al", 0.8104, 0.5352, 0.2491], ["O", 0.1612, 0.6161, 0.0874], ["O", 0.1074, 0.226, 0.808], ["O", 0.3975, 0.5011, 0.6229], ["Al", 0.2879, 0.2861, 0.1118], ["Al", 0.3711, 0.21, 0.7712], ["Al", 0.8916, 0.0928, 0.2368], ["O", 0.4211, 0.5385, 0.8748], ["Si", 0.7064, 0.2223, 0.0219], ["O", 0.623, 0.8598, 0.3731], ["Si", 0.8679, 0.6632, 0.4876], ["Al", 0.0575, 0.6811, 0.0047], ["O", 0.0051, 0.6686, 0.4314], ["O", 0.5753, 0.4263, 0.969], ["O", 0.7525, 0.3178, 0.9348], ["O", 0.8254, 0.7982, 0.4883], ["N", 0.7673, 0.6189, 0.3912], ["O", 0.2986, 0.9735, 0.5803], ["O", 0.7613, 0.1071, 0.9735], ["N", 0.9755, 0.4584, 0.4649], ["O", 0.8315, 0.0386, 0.5555], ["N", 0.7851, 0.1709, 0.3368], ["O", 0.4108, 0.9436, 0.9967], ["O", 0.709, 0.4579, 0.5484], ["O", 0.643, 0.8834, 0.8918], ["Si", 0.8754, 0.0388, 0.0032], ["Si", 0.3793, 0.6722, 0.8877], ["N", 0.2681, 0.8052, 0.1908], ["Si", 0.8157, 0.6055, 0.0026], ["Si", 0.2779, 0.6638, 0.1317], ["Si", 0.6813, 0.5036, 0.4249], ["O", 0.0233, 0.1489, 0.1926], ["O", 0.8226, 0.7732, 0.2385], ["O", 0.3704, 0.3875, 0.0459], ["Si", 0.227, 0.388, 0.3594], ["Si", 0.5216, 0.9074, 0.2958], ["O", 0.8088, 0.7489, 0.9899], ["O", 0.8834, 0.6165, 0.6128], ["O", 0.8685, 0.8482, 0.7294], ["O", 0.4051, 0.3491, 0.8218], ["O", 0.2544, 0.245, 0.654], ["O", 0.5584, 0.2491, 0.2896], ["O", 0.8899, 0.9294, 0.9143], ["O", 0.2417, 0.3317, 0.2397], ["O", 0.4932, 0.1822, 0.6945], ["Al", 0.1611, 0.9524, 0.6353], ["Al", 0.8738, 0.8318, 0.1187], ["O", 0.75, 0.2596, 0.1487], ["N", 0.3909, 0.9204, 0.3719], ["Si", 0.2313, 0.1943, 0.5183], ["N", 0.5382, 0.5419, 0.4225], ["Al", 0.7748, 0.8421, 0.8672], ["O", 0.4579, 0.7603, 0.829], ["Al", 0.0727, 0.9912, 0.4272], ["Al", 0.5009, 0.8953, 0.8699], ["Si", 0.8623, 0.1309, 0.4476], ["Al", 0.1386, 0.8933, 0.1562], ["N", 0.0764, 0.7462, 0.8589], ["N", 0.8648, 0.9844, 0.1331], ["O", 0.7349, 0.2257, 0.6032], ["O", 0.6428, 0.3986, 0.7584], ["O", 0.8809, 0.1254, 0.7527], ["Al", 0.0127, 0.1204, 0.8183], ["N", 0.9931, 0.1098, 0.9699], ["Si", 0.6841, 0.4252, 0.8835], ["O", 0.1054, 0.6267, 0.6397], ["Si", 0.4453, 0.4135, 0.939], ["Al", 0.3185, 0.068, 0.0079], ["O", 0.5463, 0.0292, 0.2404]]}, "structure_after_r2scan": {"lattice_angstrom": [[11.71, 0.125, 0.165], [0.125, 11.913, -0.248], [0.165, -0.248, 11.737]], "sites_fractional": [["Al", 0.3308, 0.4798, 0.7575], ["Al", 0.742, 0.7786, 0.3546], ["O", 0.4677, 0.9666, 0.7515], ["Al", 0.4575, 0.26, 0.4095], ["N", 0.3715, 0.4054, 0.4006], ["O", 0.7577, 0.5359, 0.8937], ["O", 0.5203, 0.0168, 0.5381], ["Si", 0.7765, 0.1183, 0.6758], ["Si", 0.531, 0.0519, 0.6745], ["O", 0.9334, 0.0438, 0.3827], ["Si", 0.4584, 0.4562, 0.5114], ["O", 0.3708, 0.1536, 0.1174], ["Al", 0.9938, 0.5268, 0.6155], ["N", 0.0277, 0.3825, 0.6541], ["N", 0.3554, 0.155, 0.4555], ["N", 0.1591, 0.3043, 0.46], ["Al", 0.6622, 0.3449, 0.6136], ["Si", 0.1629, 0.7063, 0.7459], ["N", 0.3676, 0.7011, 0.0172], ["Si", 0.706, 0.2798, 0.281], ["O", 0.1801, 0.0153, 0.0767], ["O", 0.9573, 0.5861, 0.9874], ["O", 0.1343, 0.0922, 0.5261], ["O", 0.6643, 0.0567, 0.7146], ["Si", 0.3914, 0.0148, 0.487], ["Si", 0.2714, 0.8504, 0.3318], ["O", 0.1671, 0.509, 0.3555], ["O", 0.2286, 0.7594, 0.4196], ["Al", 0.1197, 0.7491, 0.5239], ["O", 0.2778, 0.6397, 0.7891], ["O", 0.074, 0.9951, 0.7614], ["Al", 0.4064, 0.8313, 0.0888], ["Al", 0.5132, 0.1499, 0.1648], ["O", 0.1693, 0.2294, 0.0465], ["O", 0.0305, 0.8112, 0.0964], ["Al", 0.8926, 0.8947, 0.5867], ["O", 0.5758, 0.204, 0.044], ["O", 0.9631, 0.5293, 0.2483], ["Si", 0.1295, 0.3322, 0.735], ["Si", 0.0299, 0.5353, 0.3635], ["O", 0.5123, 0.8209, 0.1836], ["O", 0.3557, 0.5915, 0.2179], ["O", 0.5312, 0.3337, 0.5261], ["Al", 0.0016, 0.8775, 0.8184], ["O", 0.946, 0.2274, 0.502], ["Al", 0.4286, 0.5257, 0.3163], ["O", 0.7648, 0.5647, 0.1154], ["Si", 0.0216, 0.3378, 0.5144], ["O", 0.1948, 0.8075, 0.6623], ["O", 0.3123, 0.1239, 0.8767], ["N", 0.0434, 0.8905, 0.5375], ["N", 0.7213, 0.419, 0.309], ["O", 0.1519, 0.9381, 0.3118], ["Si", 0.0837, 0.1339, 0.0789], ["O", 0.1962, 0.4362, 0.7869], ["Al", 0.8146, 0.5313, 0.2459], ["O", 0.167, 0.6191, 0.0819], ["O", 0.0911, 0.2403, 0.8181], ["O", 0.3953, 0.4964, 0.6263], ["Al", 0.2871, 0.2832, 0.1088], ["Al", 0.3549, 0.2079, 0.7718], ["Al", 0.8852, 0.0937, 0.2469], ["O", 0.419, 0.5331, 0.872], ["Si", 0.71, 0.2198, 0.0231], ["O", 0.6248, 0.8646, 0.3661], ["Si", 0.8657, 0.6654, 0.4888], ["Al", 0.0631, 0.6838, 0.0008], ["O", 0.0046, 0.667, 0.4312], ["O", 0.5741, 0.4247, 0.9622], ["O", 0.7586, 0.3155, 0.9418], ["O", 0.8235, 0.8005, 0.4904], ["N", 0.7663, 0.6206, 0.3913], ["O", 0.3001, 0.9791, 0.5826], ["O", 0.7599, 0.1013, 0.9707], ["N", 0.974, 0.4606, 0.4668], ["O", 0.8328, 0.0374, 0.565], ["N", 0.7775, 0.1768, 0.3475], ["O", 0.4109, 0.938, 0.9892], ["O", 0.7093, 0.4598, 0.5446], ["O", 0.6468, 0.8786, 0.8846], ["Si", 0.873, 0.0358, 0.0101], ["Si", 0.3852, 0.6689, 0.881], ["N", 0.2713, 0.8064, 0.1876], ["Si", 0.822, 0.6029, 0.9985], ["Si", 0.284, 0.6638, 0.1284], ["Si", 0.6799, 0.5071, 0.423], ["O", 0.0202, 0.1437, 0.2023], ["O", 0.8314, 0.7704, 0.2393], ["O", 0.3675, 0.3856, 0.0449], ["Si", 0.229, 0.3846, 0.3645], ["Si", 0.5244, 0.9107, 0.2885], ["O", 0.8094, 0.7448, 0.989], ["O", 0.8789, 0.6247, 0.6152], ["O", 0.8744, 0.8504, 0.7305], ["O", 0.3967, 0.3451, 0.8206], ["O", 0.242, 0.246, 0.6602], ["O", 0.5571, 0.2507, 0.2868], ["O", 0.8927, 0.923, 0.9223], ["O", 0.2471, 0.325, 0.2436], ["O", 0.4761, 0.1758, 0.6906], ["Al", 0.1609, 0.9553, 0.6333], ["Al", 0.8747, 0.8336, 0.1202], ["O", 0.7575, 0.2469, 0.1515], ["N", 0.3917, 0.9222, 0.3679], ["Si", 0.2277, 0.1947, 0.5212], ["N", 0.5349, 0.5427, 0.425], ["Al", 0.7815, 0.836, 0.8677], ["O", 0.4663, 0.751, 0.82], ["Al", 0.0651, 0.9962, 0.4289], ["Al", 0.5048, 0.8871, 0.861], ["Si", 0.8487, 0.1422, 0.4629], ["Al", 0.14, 0.8955, 0.1564], ["N", 0.0817, 0.7523, 0.8583], ["N", 0.8561, 0.9854, 0.1396], ["O", 0.7435, 0.2176, 0.5877], ["O", 0.6592, 0.3803, 0.7559], ["O", 0.876, 0.1366, 0.7604], ["Al", 0.0081, 0.1271, 0.8258], ["N", 0.9902, 0.1068, 0.9772], ["Si", 0.6911, 0.4173, 0.8831], ["O", 0.1074, 0.6304, 0.6349], ["Si", 0.4427, 0.4112, 0.936], ["Al", 0.3178, 0.0621, 0.004], ["O", 0.5447, 0.0325, 0.2375]]}, "run_times": ["r²SCAN and HSE06 on the channel's crystal in our DFT code (8 atoms): 322 s on 16 vCPUs (Intel Xeon).", "melt, quench and vibrations of the glass with PET-MAD, 6 runs (124 atoms): 2,225 to 3,241 s each on 4 vCPUs (AMD EPYC).", "r²SCAN relaxation of the glass in our DFT code, 6 runs (124 atoms): 115 to 308 s each on 16 vCPUs (AMD EPYC, Intel Xeon).", "levels of the glass in our DFT code, once with HSE06 and twice with dielectric-dependent PBE0, 6 runs (124 atoms): 202 to 381 s each on 16 vCPUs (AMD EPYC, Intel Xeon).", "melt and quench of the insulator on the channel with PET-MAD, 10 runs (270 atoms): 601 to 1,486 s each on 16 vCPUs (AMD EPYC, Intel Xeon).", "r²SCAN relaxation of the stack in our DFT code, 10 runs (270 atoms): 194 to 520 s each on 16 vCPUs (AMD EPYC, Intel Xeon)."]}